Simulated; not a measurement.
{"formula": "Ba3SiO5", "space_group": "I4/mcm", "property": "point defect", "of": {"defect": "V on Si's site"}, "method": {"name": "r²SCAN supercell at one k-point, searched from several starting structures in PBEsol, relaxed in VASP, given its energies by single points in our DFT code, corrected for its size, and set against HSE06's band edges", "program": "VASP 6.6.1 for the supercells' structures, with our DFT code for their energies, our DFT code for the band edges and the permittivity, and pydefect 0.10.1 for the correction", "known_error": "Twenty-nine levels of Ti to Cu, nearly all in tetrahedral semiconductors, were 0.2 eV from measured ones on average, but both in gaps of over 3.5 eV were 0.8 too high; formation energies were 0.5 eV off for Schottky and Frenkel pairs, nearly all in halides, and a like calculation of neutral oxygen vacancies was 0.8 eV off. All those tests but the oxygen vacancies' had VASP's energies for the supercells, and not our DFT code's. The cells weren't relaxed again in our DFT code, which would usually change the energies only slightly. A capture's relaxation and emission peak are more sensitive to that."}, "notes": ["Charges from +2 to −3 were calculated, in a supercell of 72 atoms whose images lie 10.3 Å apart. There, at one mean-value k-point, away from Γ, VASP relaxed 25 defect structures with PBEsol, and then, with r²SCAN, the best at each charge that the defect held. A relaxation stops, often at its first step in the second functional, once it is predicted to gain under 4 meV more in the first or 8 meV in the second, and that gain is counted. One that runs out of steps may have up to 50 meV left. The size correction (after Kumagai and Oba) uses a static permittivity of 20 to 28 by axis.", "Where V has a partly filled d or f shell, its levels are less sure, since r²SCAN misplaces such a shell.", "The remaining notes are on the crystal's structure and ground state.", "The gap in r²SCAN is typically 20 to 30% too narrow, by our tests."], "caution": "Some of these results are doubtful; see the notes after them.", "structure": {"cell": {"a": 7.299, "c": 11.273}, "sites": [["Ba", "4a", 0, 0, 0.25], ["Ba", "8h", 0.1824, 0.6824, 0], ["Si", "4b", 0, 0.5, 0.25], ["O", "4c", 0, 0, 0], ["O", "16l", 0.1272, 0.6272, 0.3373]], "relaxed_in": "r²SCAN", "starting_structure": "a measured one from the Crystallography Open Database"}, "values": {"host_band_gap_eV": 5.01, "stable_charges": [1, 0, -1, -2], "transition_levels": [{"charges": "+1/0", "above_valence_band_eV": 2.95, "below_conduction_band_eV": 2.06}, {"charges": "0/-1", "above_valence_band_eV": 3.73, "below_conduction_band_eV": 1.28}, {"charges": "-1/-2", "above_valence_band_eV": 4.58, "below_conduction_band_eV": 0.44}], "formation_energy_with_fermi_level_at_valence_band_top_eV": {"+2": -2.43, "+1": -2.82, "0": 0.13, "-1": 3.86, "-2": 8.44, "-3": 13.54}, "formation_energy_with_fermi_level_in_mid_gap_eV": -0.31, "growth_for_these_energies": {"favours_the_defect": "most", "chemical_potentials_from_elements_at_0_K_eV": {"V": -0.04, "Si": -1.92}, "in_equilibrium_with": ["solid Ba₃VO₅ (structure by analogy)"]}, "unpaired_electrons": {"+1": 0, "0": 1, "-1": 2, "-2": 3}, "capture_of_a_carrier": {"charge_before": 0, "captures": "hole", "zero_phonon_line_eV": 2.95, "relaxation_energy_eV": 1.18, "mean_phonon_energy_meV": 77, "huang_rhys_factor": 15.4, "classical_barrier_to_nonradiative_capture_eV": 0.67, "emission_peak_if_radiative_eV": 1.77, "emission_width_at_300_K_eV": 0.74}}, "ground_state": {"method": "r²SCAN", "program": "our DFT code", "energy_above_hull_meV_per_atom": 0, "magnetic_order": "none"}, "notes_on_the_results": {"notes": ["Aligned by the mean electrostatic potential, HSE06's valence-band top lies 0.76 eV below r²SCAN's, and its conduction-band bottom 0.37 eV above r²SCAN's, whose gap is 3.89 eV with the supercell's settings. Unless it is said below, a deep level stays put while those edges move, so its depth changes by that edge's shift.", "The formation energies and levels are from single points in our DFT code with r²SCAN, at the same k-point, on the structures that VASP relaxed: the perfect cell's and the defect's at charges of +2, +1, 0, −1, −2 and −3. The elements' energies are our DFT code's too, as the chemical potentials are. The structures, the spins, the orbitals that decide which states count and the relaxation that follows a capture are VASP's. So are r²SCAN's own gap and band edges above, and the energy by which the perfect crystal traps a carrier, which therefore compares only roughly with the energies here.", "At a charge of +1, it has 4 O at 1.72 Å, where Si had 4 O at 1.64 Å. At a charge of 0, with one unpaired electron and 95% of the atoms' spin on one V, it has 4 O at 1.78 Å, where Si had 4 O at 1.64 Å. At a charge of −1, with two unpaired electrons and 94% of the atoms' spin on one V, it has 4 O at 1.85 to 1.88 Å, where Si had 4 O at 1.64 Å. At a charge of −2, with three unpaired electrons and 85% of the atoms' spin on one V, it has 4 O at 1.91 Å, where Si had 4 O at 1.64 Å.", "At a charge of 0 the defect can capture a hole from the valence-band top, which frees 2.95 eV. The atoms then move, by 2.4 amu^½ Å in mass-weighted distance, and give 1.18 eV to phonons, so the emission peaks at 1.77 eV. Of that relaxation, 0.42 eV is the correction for the cell's size, mostly for the ions' polarisation beyond it. The motion and its forces are only those within the cell. By the forces that set off that motion, the phonons' mean energy is 77 meV, and so the Huang–Rhys factor is 15. That makes the band 0.71 eV wide at half its height in the cold, and 0.74 eV at 300 K. The two states' parabolas cross 0.67 eV up, which is the classical barrier to capture without light. Any error in HSE06's gap passes into these energies. Stiff modes rule the phonons' mean energy, so the Huang–Rhys factor is a lower bound. This isn't the light of a transition within V's own d or f shells, which wasn't calculated. The hole is taken from its band's edge, though by this method it first traps itself in this crystal, by 0.50 eV, which would lower the zero-phonon line by as much. In our tests in GaN, this method's emission peaks were 0.15 to 0.9 eV too low.", "O₂ is taken as no richer than at 1000 K and 1 bar, and all else is at 0 K. With the Fermi level less than 2.82 eV above the valence-band top, or less than 1.15 eV below the conduction-band bottom, its energy is below zero, so it would form until it had pushed the Fermi level back.", "At a charge of +2, where it isn't stable, the last carriers may be the band's own, which only so small a cell holds near the defect. Only the nearest neighbours are listed, so longer bonds may be left out. HSE06 often makes so wide a gap too narrow, by a few tenths of an eV or, in the widest, by over 2 eV, so levels may lie further from one edge or both than is given, and one just inside the true gap may be missed. The edges' error also passes into the formation energies of charged states, and of those with a shallow or localised carrier."]}, "run_times": {"this_property": ["Our DFT code, r²SCAN single point, 8 runs: from 8 s (18 atoms, 32 k-points) to 2.1 min (72 atoms, 1 k-point, spin-polarised) on 4 vCPUs, summing to 6.6 min.", "Our DFT code, HSE06 single point with band energies (18 atoms, 16 k-points, bands at 1 k-point): 31 s on 16 vCPUs (AMD EPYC).", "Our DFT code, r²SCAN single point with band energies (18 atoms, 75 k-points, bands at 4 k-points): 6 s on 4 vCPUs (AMD EPYC).", "Our DFT code, r²SCAN DFPT Γ-point phonons, permittivity and Born charges with their ground state (18 atoms, 32 k-points, 32-point k-mesh for the density and further k-points of its own for the field's response): 26 s on 16 vCPUs (AMD EPYC).", "pydefect, finite-size charge corrections, 30 runs: 2 to 3 s each on 4 vCPUs, summing to 69 s.", "Its runs, timed or not, include those on the perfect crystal, and any on an element, but not those behind its hull of competing phases."]}}